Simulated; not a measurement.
{"formula": "Nb3RhIr2", "space_group": "P4/mmm", "property": "orbital make-up of the electronic states", "method": {"name": "r²SCAN, with Löwdin's projections of the states", "program": "our DFT code", "known_error": "In our tests on 61 crystals, our DFT code and VASP agreed within 0.05 eV on a centre and 1 point on a share nine times in ten, but another choice of orbitals often changes a share by 10 to 60% of itself, and typically moves a centre by 0.1 eV, or by 0.3 for an early metal's d and 0.7 for a metal's p."}, "notes": ["Our DFT code projects the states on free atoms' orbitals, made orthogonal by Löwdin's method, and our own script averages over energy, so counts and shares are approximate.", "A shell's centre is the mean energy of the middle 80% of its filled states, over all its element's atoms, and its marks are the means around their 10% and 90% points. Its count includes its share of the bonds, so a formally empty shell has one too.", "Energies are from the Fermi level, and states are counted down to −12 eV, or −17 for Nb 4d. A shell may have gaps between its marks, so its centre is a mean and needn't be a level. Weight in a distant band can pull a mark far out, and the centre too.", "Densities of states are of both spins, and are converged to about 5%, except beside narrow peaks and in dips. Those at the Fermi level are averaged over about 0.1 eV, so beside a steep edge they take in its tail.", "The rest of the states lies in shells that aren't named, such as most elements' outer s, or in no orbital, as between the atoms. Most metals' empty p shells aren't projected on, so their neighbours' counts and shares take in part of that weight.", "These states are calculated without spin–orbit coupling, which would split Ir 5d."], "values": {"filled_shells": {"Nb 4d": {"electrons_per_atom": 4.2, "centre_eV": -2.63, "lower_mark_eV": -5.2, "upper_mark_eV": -0.4}, "Rh 4d": {"electrons_per_atom": 8.2, "centre_eV": -2.91, "lower_mark_eV": -4.6, "upper_mark_eV": -1.1}, "Ir 5d": {"electrons_per_atom": 7.9, "centre_eV": -3.26, "lower_mark_eV": -5.2, "upper_mark_eV": -1.1}}, "states_at_the_fermi_level_per_eV_per_atom": 0.78, "mean_states_per_eV_per_atom_in_ranges_from_the_fermi_level": {"−1.5 to 0 eV": 1.0, "−0.3 to 0 eV": 0.81, "0 to 0.3 eV": 0.78, "0 to 1.5 eV": 0.59}, "shares_at_the_fermi_level_percent": {"Nb 4d": 60, "Ir 5d": 18, "Rh 4d": 9, "the rest": 13}, "states_at_the_fermi_level_per_eV_per_atom_of_its_element": {"Nb 4d": 0.94, "Rh 4d": 0.42, "Ir 5d": 0.41}}, "structure": {"cell": {"a": 2.857, "c": 11.59}, "sites": [["Nb", "1a", 0, 0, 0], ["Nb", "2g", 0, 0, 0.3337], ["Rh", "1d", 0.5, 0.5, 0.5], ["Ir", "2h", 0.5, 0.5, 0.1682]], "relaxed_in": "r²SCAN", "starting_structure": "a calculated one from the Alexandria database"}, "ground_state": {"method": "r²SCAN", "program": "our DFT code", "energy_above_hull_meV_per_atom": 21, "magnetic_order": "none"}, "notes_on_the_results": {"notes": ["Within 1.5 eV of the Fermi level the density of states, per eV and atom and averaged over about 0.1 eV, is highest (1.26) at −0.70 eV. Within 1.5 eV of the Fermi level it is lowest (0.39) at +0.95 eV."]}, "run_times": {"this_property": ["Our DFT code, r²SCAN single point with density of states (6 atoms, 432 k-points, 3,174-point k-mesh for the density of states): 33 s on 4 vCPUs (AMD EPYC)."]}}